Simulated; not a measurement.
{"formula": "Hg2Cd2ZnSe5", "space_group": "I-4m2", "property": "electronic permittivity and Born charges", "method": {"name": "HSE06 perturbation theory, with the ions held, on the structure from r²SCAN+rVV10", "program": "dft", "known_error": "In our tests of HSE06 on 19 crystals without moments, the electronic permittivity was typically 2% from the measured one, and at worst 35% too low."}, "notes": ["The structure's stability wasn't tested in HSE06.", "The remaining notes are on the crystal's structure and ground state.", "The ground state's two gaps alone don't show whether spin–orbit coupling has inverted the bands."], "caution": "Some of these results are doubtful; see the notes after them.", "values": {"electronic_permittivity": null, "refractive_index": null, "principal_refractive_indices": null, "birefringence": null, "reflectance_below_the_gap": null, "electronic_polarisability_Å3_per_formula_unit": null, "electronic_permittivity_tensor": null, "born_charges_e": null}, "structure": {"cell": {"a": 4.239, "c": 30.427}, "sites": [["Hg", "4e", 0, 0, 0.1977], ["Cd", "4e", 0, 0, 0.406], ["Zn", "2a", 0, 0, 0], ["Se", "2c", 0, 0.5, 0.25], ["Se", "4f", 0, 0.5, 0.0424], ["Se", "4f", 0, 0.5, 0.6452]], "relaxed_in": "r²SCAN+rVV10", "starting_structure": "a calculated one, made by putting other elements into a structure from the Materials Project or the Crystallography Open Database and relaxing it with the learned potential PET-OMat"}, "ground_state": {"method": "r²SCAN+rVV10", "program": "dft", "energy_above_hull_meV_per_atom": 23, "magnetic_order": "none"}, "notes_on_the_results": {"notes": ["The numbers that follow are only as calculated, and are too unsure to count as results. The response to a field didn't converge with the k-points of our usual mesh, and no finer one was run.", "Electronic permittivity ε∞, with the ions held: 7.23 in the plane of a and b and 6.96 along c, with a mean of 7.14. Well below the gap and above the vibrations, the mean gives a refractive index of 2.672, and the birefringence is 0.051, with the lower index for a field along c.", "Born charges in e, as means over directions: Hg +2.81 (principal values +2.50, +2.93 and +3.01), Cd +2.33 (principal values +2.11, +2.27 and +2.60), Zn +2.25, Se1 −2.65 (principal values −2.81, −2.81 and −2.34), Se2 −2.38, Se3 −2.56 (principal values −2.84, −2.55 and −2.29).", "Where the gap without exact exchange is narrow or closed, as it is here, HSE06's electronic permittivity can be far off.", "Spin–orbit coupling may invert the bands, and these values, which leave it out, could then be far off.", "The remaining notes are on the crystal's structure and ground state.", "In r²SCAN+rVV10, a gap as narrow as this crystal's is often half the real one, or less."]}, "run_times": {"this_property": ["HSE06 single point (10 atoms, 25 k-points): 21 s on 16 vCPUs (AMD EPYC).", "HSE06 DFPT permittivity and Born charges with their ground state (10 atoms, 25 k-points): 11 min on 16 vCPUs (AMD EPYC).", "Together these used 3.1 vCPU-hours."]}}